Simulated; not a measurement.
{"formula": "Cs3Sb2I9", "space_group": "P-3m1", "property": "the band gap in LAK, TASK, mTASK or HLE17, semilocal stand-ins for a hybrid", "method": {"name": "a meta-GGA made for gaps, starting from the crystal as relaxed in r²SCAN+rVV10", "program": "VASP 6.6.1", "settings": {"functional": "TASK"}, "run_in": "TASK", "in_general": "Each meta-GGA is self-consistent on the ground state's structure and magnetic order, without spin–orbit coupling. In our tests against measured gaps, mean errors for s–p semiconductors and wide-gap insulators were: TASK +0.1 and −0.5 eV, mTASK +0.4 and +0.5, LAK −0.2 and −2.4, HLE17 −0.3 and −1.7, and r²SCAN −0.6 and −2.5. All were low for oxides with empty d shells, and TASK averaged −0.7 in oxides and fluorides. VASP gives the levels, and our own scripts find the band edges. Any check in GPAW calls Libxc through a wrapper of our own for LAK and HLE17, and makes some of its PAW files afresh."}, "values": {"band_gap_in_TASK_in_eV": 1.98, "excess_of_the_least_direct_gap_over_the_band_gap_in_TASK_in_eV": 0.02}, "structure": {"cell": {"a": 8.39, "c": 10.364}, "sites": [["Cs", "1a", 0, 0, 0], ["Cs", "2d", "1/3", "2/3", 0.3294], ["Sb", "2d", "1/3", "2/3", 0.8105], ["I", "3e", 0.5, 0, 0], ["I", "6i", 0.1656, 0.8344, 0.6614]], "relaxed_in": "r²SCAN+rVV10", "starting_structure": "a measured one from the Crystallography Open Database"}, "notes_on_the_results": {"notes": ["Band gap in TASK, by VASP, on the structure that r²SCAN+rVV10 gave: 1.98 eV, indirect, from a point near k = (0.16, 0, 0) to Γ. At their nearest, the two edges' k-points lie 0.14 Å⁻¹ apart. The least direct gap is 2.00 eV, at Γ. Here k is in the reciprocal axes of the conventional cell.", "Band gap in r²SCAN+rVV10 itself, by our DFT code in the ground state: 1.53 eV, indirect, from a point near k = (0.13, 0.07, 0) to Γ."]}, "run_times": {"this_calculation": ["VASP, TASK ground state and band-edge search (14 atoms, 18 k-points): 4.1 min on 16 vCPUs (Intel Xeon)."]}}